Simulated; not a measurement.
{"formula": "Bi2ZnZrO6", "space_group": "R3", "property": "electric field gradients and quadrupole couplings", "method": {"name": "r²SCAN", "program": "dft", "known_error": "In our tests on 74 crystals, 83 quadrupole couplings of various elements lay typically 10% from the measured ones, and within 25% four times in five, though small ones can be far off."}, "notes": ["The gradients are for atoms at rest. Vzz is the tensor's principal value of largest size. A coupling is the size of eQVzz/h, for the isotope's tabulated quadrupole moment Q (Stone, IAEA, INDC(NDS)-0833, 2021, and for Bi arXiv:2503.19488). A site's number counts its element's sites in the structure's order. The gradients are calculated with harder PAW data than usual, which can change the gradients at elements other than Bi by about a tenth.", "Spin–orbit coupling is left out, which can move the gradients at and beside Bi. In our tests it moved some heavy elements' by next to nothing, and Bi's in Bi₂Se₃ by over half.", "The remaining notes are on the crystal's structure and ground state.", "With spin–orbit coupling a gap in r²SCAN is usually too narrow, so it needn't be nearer the real one than the gap without."], "caution": "Some of these results are doubtful; see the notes after them.", "structure": {"cell": {"a": 5.761, "c": 14.417}, "sites": [["Bi", "3a", 0, 0, 0], ["Bi", "3a", 0, 0, 0.4999], ["Zn", "3a", 0, 0, 0.2215], ["Zr", "3a", 0, 0, 0.7154], ["O", "9b", 0.0991, 0.3549, 0.7763], ["O", "9b", 0.0974, 0.7345, 0.2766]], "relaxed_in": "r²SCAN", "starting_structure": "a calculated one from the Alexandria database"}, "values": {"sites": {"Bi1": {"Vzz_1e21_V_per_m2": -28.9, "asymmetry": 0.0, "Vzz_axis": "along c", "isotope": "209Bi", "quadrupole_coupling_size_MHz": 295, "highest_NQR_line_MHz": 49.2}, "Bi2": {"Vzz_1e21_V_per_m2": -44.7, "asymmetry": 0.0, "Vzz_axis": "along c", "isotope": "209Bi", "quadrupole_coupling_size_MHz": 456, "highest_NQR_line_MHz": 76.0}, "Zn": {"Vzz_1e21_V_per_m2": 4.43, "asymmetry": 0.0, "isotope": "67Zn", "quadrupole_coupling_size_MHz": 13.1, "highest_NQR_line_MHz": 3.92}, "Zr": {"Vzz_1e21_V_per_m2": 6.98, "asymmetry": 0.0, "isotope": "91Zr", "quadrupole_coupling_size_MHz": 29.7, "highest_NQR_line_MHz": 8.91}, "O1": {"Vzz_1e21_V_per_m2": 4.3, "asymmetry": 0.33, "isotope": "17O", "quadrupole_coupling_size_MHz": 2.66, "highest_NQR_line_MHz": 0.783}, "O2": {"Vzz_1e21_V_per_m2": -4.16, "asymmetry": 0.96, "isotope": "17O", "quadrupole_coupling_size_MHz": 2.57, "highest_NQR_line_MHz": 0.685}}}, "ground_state": {"method": "r²SCAN", "program": "dft", "energy_above_hull_meV_per_atom": 74, "magnetic_order": "none"}, "notes_on_the_results": {"notes": ["By Löwdin's projections, Bi1's p orbital along the axis of Vzz holds 0.60 electrons, and the two across it 0.52 each on average; Bi2's p orbital along the axis of Vzz holds 0.63 electrons, and the two across it 0.52 each on average. These counts move charge from anions to cations, so they compare only between sites with like neighbours, and to about 0.03 electron. In our tests an imbalance of under 0.2 electron followed the gradient poorly.", "Where the asymmetry is near 1, Vzz's sign and axis say little.", "The remaining notes are on the crystal's structure and ground state.", "Without spin–orbit coupling, a wide gap in r²SCAN of an oxide of Bi is typically within about 10% of the measured edge of absorption."]}, "run_times": {"this_property": ["r²SCAN single point with electric field gradients (10 atoms, 7×7×7 k-mesh, 800 eV cutoff): 32 s on 4 vCPUs (AMD EPYC).", "r²SCAN single point (10 atoms, 7×7×7 k-mesh): 18 s on 4 vCPUs (AMD EPYC).", "Together these used 3.3 vCPU-minutes."]}}